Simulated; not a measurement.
{"formula": "C14H8N2", "space_group": "P2_1/c", "property": "relaxed structure and formation energy", "method": {"name": "r²SCAN+rVV10", "program": "dft", "known_error": "On molecular and organic crystals with hydrogen in our tests, none with a Hubbard U, it put 14 formation energies 0.1 eV per atom below their measured enthalpies, and made volumes 5% too small, on average. Its competing phases and elements may have used any of our builds. Put on one zero, their energies agreed within 0.13 meV per atom in nine of ten, but about one magnetic run in fifty ended in another state."}, "notes": ["The hull is built from a list of measured and predicted phases of these elements, in the same method. Most of those were relaxed by a learned potential and then loosely by DFT, which in a few left the potential's cell as it was.", "The formation energy leaves out zero-point energy, which matters with so much hydrogen.", "The cohesive energy is relative to free atoms, and not to free molecules.", "An organic compound can lie far above the hull and still keep, since its bonds change only over high barriers.", "The groups are judged by their atoms' distances, and leave out bonds to metals.", "A label such as C1 counts that element's sites, in the structure's order.", "The formation energy is relative to graphite, H₂ molecules and N₂ molecules.", "Our list of phases has no other structure of this formula, so none was compared.", "In a crystal of molecules, the gap in r²SCAN+rVV10 was typically 35 to 45% narrower than by G₀W₀ in our tests."], "structure": {"cell": {"a": 3.688, "b": 7.965, "c": 15.222, "beta": 93.38}, "sites": [["C", "4e", 0.0411, 0.0421, 0.0401], ["C", "4e", 0.047, 0.7139, 0.4514], ["C", "4e", 0.0417, 0.2108, 0.6302], ["C", "4e", 0.212, 0.5447, 0.6121], ["C", "4e", 0.2188, 0.7008, 0.0252], ["C", "4e", 0.289, 0.047, 0.1894], ["C", "4e", 0.2987, 0.7183, 0.6027], ["H", "4e", 0.0235, 0.5791, 0.8597], ["H", "4e", 0.2841, 0.5689, 0.0183], ["H", "4e", 0.4276, 0.5154, 0.7454], ["H", "4e", 0.4335, 0.7187, 0.1588], ["N", "4e", 0.2054, 0.2088, 0.1984]], "relaxed_in": "r²SCAN+rVV10", "before_relaxation": {"source": "a measured one from the Crystallography Open Database", "space_group": "P2_1/c", "cell": {"a": 3.789, "b": 8.1, "c": 15.421, "beta": 93.96}, "sites": [["C", "4e", 0.0426, 0.0397, 0.0404], ["C", "4e", 0.0452, 0.7077, 0.4489], ["C", "4e", 0.0465, 0.2218, 0.6319], ["C", "4e", 0.2151, 0.5484, 0.61], ["C", "4e", 0.2213, 0.706, 0.0213], ["C", "4e", 0.2924, 0.0396, 0.1875], ["C", "4e", 0.3009, 0.7186, 0.5978], ["H", "4e", 0.0122, 0.6091, 0.86], ["H", "4e", 0.2824, 0.5932, 0.0148], ["H", "4e", 0.4101, 0.5173, 0.735], ["H", "4e", 0.4157, 0.721, 0.1444], ["N", "4e", 0.2106, 0.1987, 0.1986]]}}, "values": {"formation_energy_eV_per_atom": 0.042, "energy_above_hull_meV_per_atom": 190, "cohesive_energy_eV_per_atom": 5.63, "band_gap_eV": 2.3, "gap_is_direct": false, "least_direct_gap_eV": 2.51, "density_g_per_cm3": 1.52, "volume_Å3_per_atom": 9.3, "magnetic_order": "none", "covalent_groups_of_non_metals_per_formula_unit": {"C14H8N2": 1}, "dimensions_of_bonding": 0, "is_polar": false, "nearest_neighbours_Å": {"C–H": 1.08, "C–N": 1.33, "C–C": 1.36}, "neighbours": {"C1, C2 and C4": "3 C at 1.40 to 1.43 Å", "C3 and C6": "1 H at 1.09 Å, 1 N at 1.33 Å and 1 C at 1.40 Å (N–C–C 124°)", "C5 and C7": "1 H at 1.08 Å and 2 C at 1.36 to 1.43 Å (C–C–C 120 to 121°)", "H1, H2, H3 and H4": "1 C at 1.08 to 1.09 Å", "N": "2 C at 1.33 Å (119° apart)"}, "lowest_mixture_of_other_formulas": [{"formula": "C", "share_of_atoms": 0.562}, {"formula": "NH3", "space_group": "P2_13", "share_of_atoms": 0.333, "formation_energy_eV_per_atom": -0.365, "structure_is_from": "the Materials Project"}, {"formula": "CH4", "space_group": "I-43m", "share_of_atoms": 0.104, "formation_energy_eV_per_atom": -0.258, "structure_is_from": "the Materials Project"}], "energy_above_that_mixture_meV_per_atom": 190}, "measured": ["Measured at 150 K: a = 3.789 Å, b = 8.100 Å, c = 15.421 Å and β = 93.96° (Blake et al., Journal of the Chemical Society, Dalton Transactions, 2000; COD 7702444). The relaxed volume is 5.5% smaller. In the measured cell, the relaxed fractional coordinates put every atom but H within 0.10 Å of its measured place, and every H within 0.25 Å. A measured place of H is often rough, above all where it was found with X-rays, which hardly see H and put it too near the atom that it is bonded to.", "Measured: volume 9.84 Å³/atom (150 K, diffraction).", "Measured: volume 10.44 Å³/atom (296 K, diffraction)."], "notes_on_the_results": {"notes": ["DFT reaches this structure both by itself and after a learned potential has taken the relaxation's first steps. No distortion of lower symmetry was looked for, except any that an order of spins or orbitals brings, so the crystal may be unstable against one.", "Its volume ends 5% smaller than in the measured structure from which it began. The calculation leaves out thermal and zero-point expansion.", "The strongest bonds, judged by their lengths, form separate C₁₄H₈N₂ groups, and the shortest contact between those is H–H at 2.04 Å. Between atoms other than H it is C–N at 3.37 Å.", "No moments survive from a start with parallel spins.", "The band gap is indirect, from Γ to the zone-boundary point k = (0.5, 0, 0). The least direct gap lies at the zone-boundary point k = (0.5, 0, 0). Here k is in the reciprocal axes of the conventional cell."]}, "run_times": {"relaxation_and_ground_state": ["The learned potential PET-MAD, first guess at the structure, which DFT may not use (48 atoms): 19 s on 4 vCPUs (Intel Xeon).", "r²SCAN+rVV10 single point, 2 runs (48 atoms, 20 k-points, spin-polarised): 9 s each on 16 vCPUs (AMD EPYC).", "r²SCAN+rVV10 relaxation, 5 runs (48 atoms): from 9 s (20 k-points, 2 steps) to 23 s (20 k-points, 13 steps) on 16 vCPUs (AMD EPYC), summing to 73 s.", "r²SCAN+rVV10 single point with band energies, 2 runs (48 atoms, 20 k-points): 8 s (bands at 23 k-points) and 15 s (bands at 81 k-points) on 16 vCPUs (AMD EPYC).", "Together these used 32 vCPU-minutes."]}}